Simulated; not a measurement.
{"formula": "SrZnAsI", "space_group": "R-3m", "property": "Bader charges", "method": {"name": "r²SCAN+rVV10, with Bader's analysis of the density", "program": "our DFT code", "known_error": "In our tests on over 100 crystals, our DFT code's and VASP's mean charges of an element differed by 0.01 e in the median, and by about 0.3 e at most, in perchlorates, where our DFT code's match a calculation with all the electrons."}, "notes": ["A Bader charge is not an oxidation state: in a salt it's usually smaller, and in an alloy it also counts how the atoms share the space.", "Our own script averages the atoms' charges, and gives any maximum of the density on a bond between two like atoms of a non-metal or metalloid to those atoms.", "The values leave out spin–orbit coupling.", "The remaining notes are on the crystal's structure and ground state.", "With spin–orbit coupling a gap in r²SCAN+rVV10 is usually too narrow, so it needn't be nearer the real one than the gap without."], "caution": "The crystal's structure or ground state is in some doubt; see the notes after the results.", "values": {"mean_charges_e": {"Sr": 1.46, "Zn": 0.55, "As": -1.27, "I": -0.74}, "mean_basin_volumes_Å3": {"Sr": 19.2, "Zn": 16.2, "As": 31.9, "I": 50.3}}, "structure": {"cell": {"a": 4.312, "c": 43.943}, "sites": [["Sr", "6c", 0, 0, 0.0811], ["Zn", "6c", 0, 0, 0.3122], ["As", "6c", 0, 0, 0.3705], ["I", "6c", 0, 0, 0.2061]], "relaxed_in": "r²SCAN+rVV10", "starting_structure": "a calculated one from the Alexandria database"}, "ground_state": {"method": "r²SCAN+rVV10", "program": "our DFT code", "energy_above_hull_meV_per_atom": 45, "magnetic_order": "none"}, "notes_on_the_results": {"notes": ["The remaining notes are on the crystal's structure and ground state.", "At its size, the gap in r²SCAN+rVV10 is typically 20 to 40% too narrow, by our tests, and can be under half the real one."]}, "run_times": {"this_property": ["Our DFT code, r²SCAN+rVV10 single point with Bader charges (8 atoms, 196 k-points): 20 s on 4 vCPUs (Intel Xeon)."]}}